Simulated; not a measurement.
{"formula": "Hf2Co5ZnB2", "space_group": "P4/mbm", "property": "orbital make-up of the electronic states", "method": {"name": "r²SCAN, with Löwdin's projections of the states", "program": "our DFT code", "known_error": "In our tests on 61 crystals, our DFT code and VASP agreed within 0.05 eV on a centre and 1 point on a share nine times in ten, but another choice of orbitals often changes a share by 10 to 60% of itself, and typically moves a centre by 0.1 eV, or by 0.3 for an early metal's d and 0.7 for a metal's p."}, "notes": ["Our DFT code projects the states on free atoms' orbitals, made orthogonal by Löwdin's method, and our own script averages over energy, so counts and shares are approximate.", "A shell's centre is the mean energy of the middle 80% of its filled states, over all its element's atoms, and its marks are the means around their 10% and 90% points. Its count includes its share of the bonds, so a formally empty shell has one too.", "In our tests against measurement (in arXiv:1505.05245 and arXiv:2007.11150), r²SCAN put the d states of Zn and Cd 1.6 to 3.2 eV too high.", "Energies are from the Fermi level, and states are counted down to −12 eV, or −17 for Hf 5d, Zn 3d and B 2p. A shell may have gaps between its marks, so its centre is a mean and needn't be a level. Weight in a distant band can pull a mark far out, and the centre too.", "Densities of states are of both spins, and are converged to about 5%, except beside narrow peaks and in dips. Those at the Fermi level are averaged over about 0.1 eV, so beside a steep edge they take in its tail.", "The rest of the states lies in shells that aren't named, such as most elements' outer s, or in no orbital, as between the atoms. Most metals' empty p shells aren't projected on, so their neighbours' counts and shares take in part of that weight.", "These states are calculated without spin–orbit coupling, which would split Hf 5d."], "caution": "The crystal's structure or ground state is in some doubt; see the notes after the results.", "values": {"filled_shells": {"Hf 5d": {"electrons_per_atom": 3.2, "centre_eV": -3.33, "lower_mark_eV": -6.9, "upper_mark_eV": -1.1}, "Co 3d": {"electrons_per_atom": 7.9, "centre_eV": -2.35, "lower_mark_eV": -4.5, "upper_mark_eV": -1.1}, "Zn 3d": {"electrons_per_atom": 9.9, "centre_eV": -7.21, "lower_mark_eV": -7.4, "upper_mark_eV": -6.8}, "B 2p": {"electrons_per_atom": 2.7, "centre_eV": -4.5, "lower_mark_eV": -6.9, "upper_mark_eV": -1.8}}, "states_at_the_fermi_level_per_eV_per_atom": 0.22, "mean_states_per_eV_per_atom_in_ranges_from_the_fermi_level": {"−1.5 to 0 eV": 0.82, "−0.3 to 0 eV": 0.23, "0 to 0.3 eV": 0.35, "0 to 1.5 eV": 0.72}, "shares_at_the_fermi_level_percent": {"Co 3d": 66, "Hf 5d": 12, "B 2p": 8, "Zn 3d": 1, "the rest": 13}, "states_at_the_fermi_level_per_eV_per_atom_of_its_element": {"Hf 5d": 0.13, "Co 3d": 0.29, "Zn 3d": 0.015, "B 2p": 0.086}}, "structure": {"cell": {"a": 8.634, "c": 3.023}, "sites": [["Hf", "4g", 0.1772, 0.6772, 0], ["Co", "2c", 0, 0.5, 0.5], ["Co", "8j", 0.0684, 0.224, 0.5], ["Zn", "2a", 0, 0, 0], ["B", "4g", 0.3812, 0.8812, 0]], "relaxed_in": "r²SCAN", "starting_structure": "a calculated one from the Alexandria database"}, "ground_state": {"method": "r²SCAN", "program": "our DFT code", "energy_above_hull_meV_per_atom": 0, "magnetic_order": "antiferromagnetic"}, "notes_on_the_results": {"notes": ["Within 1.5 eV of the Fermi level the density of states, per eV and atom and averaged over about 0.1 eV, is highest (1.86) at −1.25 eV. Within 1.5 eV of the Fermi level it is lowest (0.21) at −0.05 eV.", "The remaining notes are on the crystal's structure and ground state.", "DFT often gives a metal weak moments that the real one lacks, so this one's may not be real."]}, "run_times": {"this_property": ["Our DFT code, r²SCAN single point with density of states (20 atoms, 192 k-points, 1,408-point k-mesh for the density of states, spin-polarised): 4.8 min on 16 vCPUs (Intel Xeon)."]}}